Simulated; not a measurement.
{"formula": "SnGeS3", "space_group": "P2_1/c", "property": "point defect", "of": {"defect": "S vacancy", "site": ["S", "4e", 0.0529, 0.6769, 0.9196]}, "method": {"name": "HSE06 supercell at one k-point, with the atoms held where r²SCAN+rVV10 left them after a search in PBEsol, and corrected for its size", "program": "VASP 6.6.1, with our DFT code for the band gap and the permittivities, and pydefect 0.10.1 for the correction", "known_error": "Seven anion vacancies' levels were 0.5 eV from measured ones on average."}, "notes": ["VASP then ran HSE06 on one of the defect's structures and on the perfect cell, with the atoms held. Those are the states that were stable in r²SCAN or might become so, and the hybrid hasn't tested any other charge. The valence-band top is the perfect cell's highest level, moved by r²SCAN's step from its k-point to the true top, and the gap of 2.2 eV is HSE06's by our DFT code. These values leave out spin–orbit coupling, which hardly changes the ground state's gap.", "The remaining notes are on the crystal's structure and ground state.", "The gap in r²SCAN+rVV10 is typically 20 to 30% too narrow, by our tests."], "caution": "Some of these results are doubtful; see the notes after them.", "values": {"host_band_gap_eV": 2.17, "stable_charges": [0], "further_charges_may_be_stable": true, "transition_levels": []}, "structure": {"cell": {"a": 7.312, "b": 10.14, "c": 6.849, "beta": 105.2}, "sites": [["Sn", "4e", 0.1234, 0.0802, 0.2743], ["Ge", "4e", 0.3177, 0.7093, 0.4966], ["S", "4e", 0.0529, 0.6769, 0.9196], ["S", "4e", 0.2225, 0.5054, 0.415], ["S", "4e", 0.4907, 0.2159, 0.6873]], "relaxed_in": "r²SCAN+rVV10", "starting_structure": "a measured one from the Crystallography Open Database"}, "ground_state": {"method": "r²SCAN+rVV10", "program": "our DFT code", "energy_above_hull_meV_per_atom": 0, "magnetic_order": "none"}, "notes_on_the_results": {"notes": ["Charges from +2 to 0 were calculated, in a supercell of 60 atoms whose images lie 10.1 Å apart. There, at one mean-value k-point, away from Γ, VASP relaxed six defect structures with PBEsol, and then, with r²SCAN+rVV10, the best at each charge that the defect held. A relaxation stops, often at its first step in the second functional, once it is predicted to gain under 4 meV more in the first or 8 meV in the second, and that gain is counted. One that runs out of steps may have up to 50 meV left. The size correction (after Kumagai and Oba) uses a static permittivity of 9 to 57 by axis. Of three sites it is on the one that is lowest at a charge of +2, by 0.01 and 0.44 eV in PBEsol. Its other charges were started only there, and on another site its levels may differ.", "The defect seems to be neutral at every Fermi level, with no level found in the gap. No positive state was found to be stable in the gap. No negative state was found to be stable in the gap.", "Counting from the valence-band top, the study from r²SCAN+rVV10's energies, in the same gap, has no level in the gap.", "At a charge of 0, its nearest Ge (at first 2.20 Å away) moves about 0.55 Å inwards.", "No run was made at a negative charge, since the search stops where PBEsol shows no level of the defect's own for more electrons, so such a state isn't ruled out.", "The study in r²SCAN has these doubts, which the hybrid hasn't tested. A separate search, for the crystal's doping limits, found this defect lower, with a formation energy at the valence-band top of 2.09 eV at a charge of −1 and 2.86 eV at −2, though perhaps on another site. So a stable charge or a level may be missing or wrong here.", "The remaining notes are on the crystal's structure and ground state.", "Learned potentials relaxed some other structures of this formula and put them higher, and DFT didn't calculate them, so one may still be lower."]}, "run_times": {"this_property": ["Our DFT code, r²SCAN single point (20 atoms, 20 k-points): 8 s on 4 vCPUs (AMD EPYC).", "Our DFT code, r²SCAN single point (20 atoms, 90 k-points): 15 s on 16 vCPUs (AMD EPYC).", "Our DFT code, r²SCAN single point with band energies, 2 runs (20 atoms, 20 k-points): 9 s (bands at 30 k-points) and 16 s (bands at 78 k-points) on 16 vCPUs (AMD EPYC).", "Our DFT code, r²SCAN single point with band energies (20 atoms, 20 k-points, bands at 10 k-points): 10 s on 4 vCPUs (AMD EPYC).", "Our DFT code, HSE06 single point with band energies (20 atoms, 24 k-points, bands at 2 k-points): 2.1 min on 32 vCPUs (AMD EPYC).", "Our DFT code, r²SCAN single point with band energies (20 atoms, 40 k-points, bands at 4 k-points): 20 s on 4 vCPUs (AMD EPYC).", "Our DFT code, r²SCAN DFPT Γ-point phonons, permittivity and Born charges with their ground state (20 atoms, 32 k-points, further k-points of its own for the field's response): 88 s on 16 vCPUs (AMD EPYC).", "Our DFT code, r²SCAN DFPT Γ-point phonons with their ground state (20 atoms, 120 k-points): 2.5 min on 16 vCPUs (AMD EPYC).", "pydefect, finite-size charge corrections, 5 runs: 3 s each on 4 vCPUs (AMD EPYC), summing to 15 s.", "Its runs, timed or not, include those on the perfect crystal, and the semilocal search for the defect's structures."]}}